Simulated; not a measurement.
{"step": "Al(C2H5)2Cl* → Al(C2H5)2* + Cl*", "face": "θ-CuAl₂(101)", "about": "Part of a network of reactions for the thermal atomic layer deposition of CuAl2 on itself. The slab was cut from the crystal at rev-vdW-DF2's lattice (a = 6.044, c = 4.870 Å), and is 6.3 Å thick, with its lowest 42% of atoms held and Al and Cu outermost. In rev-vdW-DF2 its surface energy is 20% above that of the lowest face that was tried, (001), at chemical potentials midway between those of the film's equilibria with its two neighbouring solids. In rev-vdW-DF2's tests of this slab with Cl, CO and an adatom, a finer k-mesh than the energies' moved an energy of adsorption by up to 0.03 eV (2.5%), a wider cell (where the site was the same) by 0.01 eV (1.1%), and more held layers by 0.11 eV (10.4%), where the percentages are of those energies' mean size. By rev-vdW-DF2's static energies this ending would take up more Al even at the film's Al-poor limit, so a lone fragment here binds to a face that would probably be partly covered. The film is taken to be this form of the crystal, though it may grow in another, or be amorphous.", "method": "Plane-wave PAW DFT in our DFT code. rev-vdW-DF2 made the structures and vibrations, from starts that learned potentials proposed, and r²SCAN+rVV10, optB88-vdW and RPBE are single points on those structures. optB88-vdW is close kin to rev-vdW-DF2, so their agreement shows little, and RPBE has no dispersion, so it binds large fragments too weakly. A star marks what is adsorbed. Each fragment is alone in its cell on a clean face, where a film that grows is crowded and rough. Energies are electronic, with no zero-point energy unless they say so. The slab is Al48Cu24, with its lowest 30 atoms held, in a cell of 1.41 nm² by 25 Å, with a dipole correction. Its k-mesh is 2×2 shifted for structures and 3×3 shifted for energies, which are extrapolated from a Gaussian smearing of 0.2 eV. Each energy had a search for lower electronic states. rev-vdW-DF2's also tested for a magnet, and the other methods have spin only where it found one. Wavenumbers are with the slab held still, so by the reduced mass the stretch of a bond to one of its atoms is too low, by up to about half where that atom is much the lighter. Reactants and products are each at their lowest found, and apart, from runs that aren't among those timed here. Free molecules and solids were relaxed in rev-vdW-DF2 too, in cells and meshes of their own, and each method has one cutoff for them and the slab. Atoms count as bonded within 1.22 times the sum of their covalent radii plus 0.1 Å, and hollows of different stacking aren't told apart.", "search": "The learned potential PET-MAD began 18 scans and 40 guesses with the bonds half made, and refined the lowest, which it also tried at 24 other places. Another learned potential climbed from 32 copies of the lowest tops. DFT tried 4 of the lowest paths, and a lower one may exist. Moves between sites and conformers are taken to be faster than the step. One calculator jumped between all these structures, which is the likely cause of any warning on its trajectory's energy.", "known_errors": ["Against 15 barriers of small molecules on Ru, Rh, Ir and NiAl, derived from measurements (three are those of functionals that match molecular beams, one of them RPBE), the mean absolute error was 0.41 eV (46% of the mean size) in rev-vdW-DF2, 0.50 (55%) in r²SCAN+rVV10, 0.35 (39%) in optB88-vdW and 0.16 (18%) in RPBE. On average rev-vdW-DF2 put the 7 from the gas 0.56 eV (77%) too low, the 5 splittings on the surface 0.29 eV (31%) too low and the 3 recombinations 0.28 eV (22%) too high. In rev-vdW-DF2, 29 differences between them of over 0.2 eV (0.87 on average) were 58% off, and 86% had the right sign. So rev-vdW-DF2 missed our pass mark (0.2 eV and 25%, with differences under 50% off and 85% right in sign). RPBE met it. Trends between faces are barely tested. No measured case had a halogen, a precursor or a large ligand, or was on Mo or a silicide.", "In all 26 whole reactions that were checked against tabulated enthalpies (of metal halides, carbonyls and RuO₄), all four methods put the way from the gaseous precursor to the film too far uphill, by a mean 1.6 to 1.9 eV a molecule (47% to 57% of the mean size). Their spread doesn't show this error, and how it's shared among the steps is unknown.", "A random 162 steps were searched again on PET-MAD alone, about three times as hard and from another seed. In rev-vdW-DF2 its top was over 0.1 eV lower (about 14% of a typical barrier) in 24, and that much higher in 11. Only 10 of the lower ones were converged saddles that lead to the products, and those were at most 0.5 eV lower.", "As a test of the program alone, VASP made r²SCAN+rVV10 single points on the same structures for 1099 steps of smaller fragments without spin. Its barriers differed from our DFT code's by a mean 0.004 eV (0.6% of their mean size), and by at most 0.03."], "outcome": "The top is a saddle that was converged on DFT's forces, with a negative curvature along its mode. DFT relaxations from its two sides gave the structures before and after it. Those could stop at 0.05 eV/Å, so either may be a shelf and no true minimum.", "top_above_the_reactants_eV": {"rev-vdW-DF2": 0.12, "r²SCAN+rVV10": 0.09, "optB88-vdW": 0.12, "RPBE": 0.11, "range": "0.03 eV, 27% of their mean size (0.03 eV without RPBE)"}, "top_above_the_free_molecule_eV": {"rev-vdW-DF2": -1.33, "r²SCAN+rVV10": -1.58, "optB88-vdW": -1.41, "RPBE": -0.29, "range": "1.29 eV, 112% of their mean size (0.25 eV without RPBE)", "signs": "agree"}, "reaction_energy_eV": {"rev-vdW-DF2": 0.17, "r²SCAN+rVV10": 0.14, "optB88-vdW": 0.18, "RPBE": 0.06, "range": "0.12 eV, 87% of their mean size (0.04 eV without RPBE)", "signs": "agree"}, "rates": {"about": "By transition-state theory, at kT/h over the highest in free energy of the top and the two sides, with no tunnelling, diffusion or count of equivalent paths. Where two fragments meet, a constant is per site, and is to be multiplied by both coverages. The adsorbate's atoms vibrate harmonically on a rigid slab, with imaginary modes and those under 50 cm⁻¹ raised to that, which understates the entropy of what is loosely bound.", "°C": [200, 300, 400], "forward": {"rev-vdW-DF2_zero_point_change_to_the_top_eV": -0.01, "rev-vdW-DF2_prefactor_over_the_top_at_300_°C_per_s": "3.1e+12", "log10_rate_constant_per_s": {"rev-vdW-DF2": [11.3, 11.5, 11.7], "r²SCAN+rVV10": [11.5, 11.7, 11.8], "optB88-vdW": [11.3, 11.5, 11.7], "RPBE": [11.4, 11.6, 11.8], "range": [0.2, 0.2, 0.1], "range_without_RPBE": [0.2, 0.2, 0.1]}}, "backward": {"rev-vdW-DF2_zero_point_change_to_the_top_eV": 0.0, "rev-vdW-DF2_prefactor_over_the_top_at_300_°C_per_s": "8.5e+11", "log10_rate_constant_per_s": {"rev-vdW-DF2": [12.5, 12.4, 12.3], "r²SCAN+rVV10": [12.4, 12.3, 12.3], "optB88-vdW": [12.6, 12.5, 12.4], "RPBE": [11.5, 11.6, 11.6], "range": [1.1, 0.9, 0.8], "range_without_RPBE": [0.2, 0.2, 0.1]}}, "from_the_gas": {"about": "Of an ideal gas that is trapped at every collision, and then either leaves or takes this step, on 15 sites a nm².", "collisions_per_site_and_s_at_10_Pa": [7400.0, 6700.0, 6200.0], "log10_chance_per_collision": {"rev-vdW-DF2": [0.0, 0.0, 0.0], "r²SCAN+rVV10": [0.0, 0.0, 0.0], "optB88-vdW": [0.0, 0.0, 0.0], "RPBE": [-2.2, -2.6, -2.8], "range": [2.2, 2.6, 2.8], "range_without_RPBE": [0.0, 0.0, 0.0]}}}, "in_rev-vdW-DF2": {"apart": {"Al(C2H5)2Cl*": "Al to 1 Al and 1 Cu; Cl to 1 Al", "Al(C2H5)2*": "Al to 1 Al and 1 Cu", "Cl*": "Cl to 1 Al and 1 Cu"}, "along_the_path": {"before": {"eV_against_the_top_on_the_structures_mesh": -0.06, "parting_Al1–Cl16_Å": 2.53, "bonded": "Al to 1 Al and 1 Cu; Cl to 1 Al"}, "top": {"eV_against_the_top_on_the_structures_mesh": 0.0, "parting_Al1–Cl16_Å": 3.22, "bonded": "Al to 1 Al and 1 Cu; Cl to 1 Al"}, "after": {"eV_against_the_top_on_the_structures_mesh": -0.04, "parting_Al1–Cl16_Å": 3.93, "bonded": "Al to 1 Al and 1 Cu; Cl to 1 Al and 1 Cu"}}, "at_the_top": {"bonds_to_the_slab_Å": {"Al1–Cu(s)": [2.44], "Al1–Al(s)": [3.12], "Cl16–Al(s)": [2.19]}, "own_bonds_Å": {"Al1–C2": 1.99, "C2–C5": 1.54, "Al1–C9": 1.98, "C9–C12": 1.53}, "bader_charge_e": -0.3, "bader_charges_e": {"Al1": 1.98, "C2": -0.67, "C5": 0.03, "C9": -0.65, "C12": 0.03, "Cl16": -0.81}, "work_function_eV": {"clean": 4.6, "with_it": 4.6}, "d_band_centre_of_the_bonded_atoms_when_clean_eV": -3.3, "largest_move_of_a_slab_atom_Å": 0.13, "wavenumbers_cm-1": "54i 34 38 50 67 75 83 88 113 135 176 210 234 248 278 290 519 563 569 626 887 891 926 931 973 1008 1152 1163 1205 1211 1347 1360 1382 1387 1426 1436 1445 1446 2883 2887 2894 2909 2921 2927 2950 2959 2959 2984", "structure_Å": "Al1 0.00 0.00 2.04; C2 1.25 1.35 2.81; H3 0.67 1.79 3.64; H4 1.44 2.18 2.11; C5 2.58 0.79 3.34; H6 2.42 -0.01 4.07; H7 3.20 0.37 2.54; H8 3.18 1.57 3.84; C9 -1.09 -1.01 3.35; H10 -1.75 -0.26 3.81; H11 -0.38 -1.32 4.14; C12 -1.90 -2.21 2.87; H13 -2.65 -1.92 2.12; H14 -2.46 -2.70 3.69; H15 -1.26 -2.99 2.41; Cl16 1.93 -2.57 1.98; Cu(s) -0.35 -0.41 -0.33; Al(s) -1.74 1.61 0.01; Al(s) 1.30 -2.12 -0.07"}}, "notes": ["No barrier was sought between the gas and its adsorbed state.", "In rev-vdW-DF2, r²SCAN+rVV10, optB88-vdW the top lies below the reactants or the products, so the barrier is only the rise to the higher of those."], "run_times": ["a search for a fragment's poses with the learned potential PET-MAD (88 atoms): 765 s on 16 vCPUs (AMD EPYC).", "a search for a step's saddles with the learned potential PET-MAD (88 atoms): 711 s on 16 vCPUs (AMD EPYC).", "rev-vdW-DF2 search for a saddle and its ends in our DFT code, with the learned potential PET-MAD choosing the steps, 2 runs (88 atoms): 92 to 1,022 s each on 16 vCPUs (AMD EPYC, Intel Xeon).", "rev-vdW-DF2 relaxation of a slab in our DFT code (72 atoms): 53 s on 16 vCPUs (Intel Xeon).", "rev-vdW-DF2 single point on a slab in our DFT code, with a search for lower electronic states, 3 runs (72 to 88 atoms): 18 to 295 s each on 16 vCPUs (AMD EPYC, Intel Xeon).", "r²SCAN+rVV10 single point on a slab in our DFT code, with a search for lower electronic states, 2 runs (72 to 88 atoms): 175 to 322 s each on 16 vCPUs (AMD EPYC, Intel Xeon).", "optB88-vdW single point on a slab in our DFT code, with a search for lower electronic states, 2 runs (72 to 88 atoms): 32 to 46 s each on 16 vCPUs (AMD EPYC, Intel Xeon).", "RPBE single point on a slab in our DFT code, with a search for lower electronic states, 2 runs (72 to 88 atoms): 27 to 36 s each on 16 vCPUs (AMD EPYC).", "searches for saddles and their ends with a learned potential, and not DFT (88 atoms): 18 s on one shared H100.", "rev-vdW-DF2 force constants of an adsorbate by finite differences in our DFT code, 3 runs (88 atoms): 573 to 1,293 s each on 16 vCPUs (AMD EPYC, Intel Xeon)."]}